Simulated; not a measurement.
{"material": "amorphous Al₇₂B₂₈ oxynitride with 36% N", "family": "silicate glasses and oxynitrides", "design": {"base": "Al", "second": "B", "second_percent": 28, "third": null, "third_percent": 0, "fourth": null, "fourth_percent": 0, "nitrogen": 36}, "nominal_atomic_percent": {"Al": 31.7, "B": 12.33, "N": 20.15, "O": 35.82}, "method": "One cell of this glass, which learned potentials quenched from the melt and DFT then relaxed. One cell's values scatter about the glass's. Springs kept the hot anions from pairing. So fast a quench leaves more disorder than a real glass has, and the composition may really crystallise or unmix. VASP then calculated the cells in r²SCAN+rVV10 at one k-point, without spin. A cell counts as relaxed if no force is over 0.15 eV/Å. A learned potential proposes how the ions follow a strain or a field, and directions in which it slides are pinned. That can leave one cell's modulus a fifth too high. The moduli are Voigt's averages, an upper bound. Neighbours are counted within 1.32 times the cation's usual distance to its three nearest anions, and their means are over the cations. The mean bond length averages each kind of bond's median. The formation energy is from the elements' crystals and molecules, whose runs had their own cutoff and k-meshes, with no correction. The electrons' responses are plain r²SCAN's. The spectrum is of independent electrons on a finer mesh, with the empty bands raised by HSE06's shift. Tauc's line is fitted where α is 30,000 to 200,000 per cm, and no gap is given where it ends well below the cells' lowest transitions. The index is at 633 nm, from ε∞ in a finite field, with that spectrum's dispersion.", "check_against_measurements": {"summary": "Against measurements on dense films and bulk glasses of oxides and oxynitrides, this method's mean error, and its root-mean-square error in a change, were: density 1% low and 5% (45 cases); Young's modulus 18% low and 21% (29 cases); index 1% high and 3% (34 cases); dielectric constant κ 3% low and 37% (76 cases); Tauc gap 13% low and 23% (31 cases, and 1 with no value). Over amorphous materials of all sorts, they were 1% high and 2% for 50 bond lengths, and 1% high and 13% for 53 coordination numbers. No formation energy or thermal conductivity was compared.", "properties": {"density": {"bar": "met", "least_change_taken_as_resolved": "12%"}, "Young's modulus": {"bar": "missed, with an error in a change of 21% (23% among films), against a bar of 11% and 64% for predicting no change", "least_change_taken_as_resolved": "26%"}, "refractive index": {"bar": "missed, with an error in a change of 4.1% among films, against a bar of 3.5% and 19% for predicting no change", "least_change_taken_as_resolved": "7%"}, "dielectric constant κ": {"bar": "missed, with an error in a change of 37% (45% among films), against a bar of 15% and 90% for predicting no change", "least_change_taken_as_resolved": "57%"}, "Tauc gap": {"bar": "missed, with an error in a change of 23%, against a bar of 9% and 39% for predicting no change", "least_change_taken_as_resolved": "26%"}, "mean bond length": {"bar": "missed, with an error in a change of 2.7% among films, against a bar of 2% and 22% for predicting no change", "least_change_taken_as_resolved": "4%"}, "mean coordination number": {"bar": "missed, with an error in a change of 13% (15% among films), against a bar of 10% and 69% for predicting no change", "least_change_taken_as_resolved": "17%"}}}, "caution": "Some of these results are doubtful; see the notes after them.", "atoms_in_the_cell": {"Al": 32, "B": 12, "N": 20, "O": 36}, "density_g_per_cm3": 2.957, "youngs_modulus_gpa": 166.203, "mean_coordination": 4.023, "mean_bond_length_angstrom": 1.762, "formation_energy_ev_per_atom": -2.319, "static_dielectric_constant": 8.372, "refractive_index": 1.804, "tauc_gap_ev": 4.934, "bulk_modulus_gpa": 129.465, "shear_modulus_gpa": 64.618, "electronic_dielectric_constant": 3.185, "hse06_gap_between_levels_at_gamma_ev": 4.366, "failures": [], "structure_from_the_learned_potential": {"cubic_cell_side_angstrom": 10.145, "positions_angstrom": {"Al": [[0.649, 9.226, 8.901], [9.424, 3.866, 0.513], [8.339, 9.752, 2.687], [4.219, 6.519, 7.738], [2.882, 2.89, 4.094], [2.732, 5.248, 5.483], [4.296, 2.967, 1.595], [5.331, 4.045, 5.915], [3.39, 7.849, 4.923], [0.893, 3.443, 6.398], [7.408, 2.38, 4.321], [7.737, 7.291, 0.872], [10.015, 4.279, 3.967], [3.395, 3.64, 8.413], [8.969, 6.126, 5.549], [8.862, 8.15, 7.282], [7.532, 5.296, 8.461], [0.321, 6.449, 2.214], [5.718, 9.754, 5.613], [0.251, 1.345, 4.372], [0.409, 8.621, 4.314], [7.742, 0.152, 9.196], [3.101, 9.651, 0.824], [6.292, 2.474, 7.661], [5.179, 5.716, 0.521], [1.38, 2.233, 1.549], [6.469, 7.195, 6.076], [0.047, 6.221, 9.313], [4.946, 9.804, 8.181], [5.346, 8.183, 2.878], [2.542, 0.913, 6.87], [1.468, 7.964, 6.757]], "B": [[0.382, 8.979, 1.487], [7.395, 6.722, 3.235], [6.846, 4.292, 2.279], [3.275, 1.446, 9.692], [3.353, 6.439, 2.407], [7.746, 1.99, 1.339], [6.302, 7.708, 9.119], [2.558, 5.603, 10.139], [4.257, 0.622, 2.836], [7.996, 9.854, 5.204], [0.937, 2.37, 8.804], [1.762, 4.563, 1.912]], "N": [[4.347, 1.886, 3.198], [5.37, 7.988, 8.076], [7.468, 8.972, 6.174], [0.344, 7.567, 8.228], [2.329, 1.975, 8.556], [0.315, 4.392, 2.004], [5.169, 8.234, 4.771], [0.693, 8.201, 2.613], [7.29, 8.078, 2.579], [2.624, 3.488, 2.188], [7.951, 6.519, 7.128], [3.889, 0.092, 9.475], [1.727, 1.861, 5.454], [4.172, 9.524, 2.349], [4.602, 6.817, 1.893], [3.805, 5.476, 9.371], [2.924, 6.87, 6.451], [9.223, 9.959, 4.409], [6.62, 6.428, 9.752], [2.308, 5.897, 1.476]], "O": [[9.663, 6.03, 3.783], [6.955, 0.632, 4.782], [7.105, 8.7, 9.77], [9.196, 2.667, 4.274], [9.987, 7.689, 5.759], [1.704, 9.621, 7.534], [0.12, 2.667, 7.8], [6.439, 0.75, 8.12], [7.575, 1.263, 2.488], [7.87, 1.464, 0.134], [7.346, 6.46, 4.579], [9.167, 9.751, 8.362], [5.4, 5.706, 6.58], [9.467, 6.844, 0.731], [4.0, 4.137, 4.82], [2.337, 4.31, 7.028], [6.861, 3.746, 8.591], [1.573, 4.235, 4.528], [7.918, 3.402, 1.424], [1.966, 8.889, 5.088], [4.65, 3.077, 7.296], [1.424, 5.184, 9.545], [5.605, 4.212, 1.465], [0.796, 1.223, 2.762], [6.751, 3.782, 3.533], [9.054, 4.897, 9.302], [7.366, 5.726, 2.237], [4.312, 0.226, 6.571], [9.717, 4.58, 5.851], [9.319, 9.575, 1.226], [2.578, 1.207, 0.843], [2.971, 6.545, 3.757], [6.71, 2.909, 5.927], [4.148, 2.654, 9.962], [1.354, 9.104, 0.421], [0.434, 2.537, 0.01]]}}, "structure_relaxed_by_dft": {"cubic_cell_side_angstrom": 10.127, "positions_angstrom": {"Al": [[0.646, 9.21, 8.877], [9.407, 3.86, 0.513], [8.33, 9.749, 2.676], [4.208, 6.501, 7.721], [2.874, 2.881, 4.092], [2.735, 5.25, 5.455], [4.286, 2.957, 1.596], [5.33, 4.033, 5.895], [3.387, 7.842, 4.92], [0.895, 3.444, 6.375], [7.395, 2.373, 4.308], [7.718, 7.274, 0.87], [9.989, 4.274, 3.963], [3.389, 3.621, 8.39], [8.944, 6.116, 5.548], [8.844, 8.139, 7.269], [7.515, 5.276, 8.448], [0.312, 6.436, 2.198], [5.716, 9.738, 5.613], [0.255, 1.331, 4.371], [0.407, 8.595, 4.299], [7.734, 0.15, 9.178], [3.095, 9.636, 0.835], [6.288, 2.463, 7.645], [5.172, 5.704, 0.525], [1.37, 2.215, 1.554], [6.453, 7.18, 6.071], [0.047, 6.201, 9.288], [4.944, 9.783, 8.171], [5.345, 8.169, 2.885], [2.54, 0.907, 6.85], [1.46, 7.954, 6.738]], "B": [[0.386, 8.973, 1.475], [7.397, 6.72, 3.235], [6.838, 4.297, 2.276], [3.272, 1.438, 9.674], [3.354, 6.42, 2.407], [7.714, 1.996, 1.337], [6.294, 7.685, 9.089], [2.551, 5.59, 10.116], [4.254, 0.62, 2.843], [7.982, 9.838, 5.206], [0.936, 2.37, 8.788], [1.757, 4.55, 1.918]], "N": [[4.345, 1.883, 3.205], [5.36, 7.969, 8.048], [7.456, 8.954, 6.167], [0.347, 7.549, 8.206], [2.321, 1.962, 8.539], [0.31, 4.392, 2.003], [5.169, 8.212, 4.774], [0.681, 8.19, 2.595], [7.289, 8.077, 2.579], [2.614, 3.478, 2.196], [7.934, 6.503, 7.127], [3.901, 0.093, 9.473], [1.723, 1.858, 5.445], [4.162, 9.502, 2.36], [4.603, 6.805, 1.899], [3.799, 5.477, 9.353], [2.916, 6.861, 6.44], [9.205, 9.937, 4.404], [6.607, 6.413, 9.732], [2.305, 5.886, 1.474]], "O": [[9.638, 6.027, 3.772], [6.935, 0.642, 4.784], [7.109, 8.68, 9.746], [9.184, 2.658, 4.268], [9.97, 7.673, 5.746], [1.703, 9.605, 7.516], [0.116, 2.675, 7.782], [6.433, 0.739, 8.09], [7.553, 1.275, 2.496], [7.808, 1.461, 0.135], [7.337, 6.452, 4.579], [9.155, 9.745, 8.331], [5.385, 5.689, 6.567], [9.451, 6.841, 0.717], [3.996, 4.124, 4.805], [2.342, 4.304, 7.007], [6.839, 3.732, 8.591], [1.564, 4.225, 4.525], [7.903, 3.407, 1.421], [1.962, 8.873, 5.072], [4.647, 3.063, 7.274], [1.416, 5.157, 9.529], [5.593, 4.205, 1.468], [0.776, 1.197, 2.755], [6.75, 3.791, 3.538], [9.032, 4.884, 9.287], [7.358, 5.728, 2.222], [4.301, 0.227, 6.559], [9.694, 4.572, 5.843], [9.306, 9.582, 1.21], [2.581, 1.211, 0.855], [2.97, 6.519, 3.769], [6.713, 2.91, 5.919], [4.13, 2.666, 9.944], [1.364, 9.085, 0.405], [0.425, 2.528, 0.02]]}}, "notes_on_the_results": {"known_limit": "Over the 6 cells of amorphous Al₇₂B₂₈ oxynitride with 36% N, 6 of the 74 B atoms have only two neighbours. The learned potential's fast quench often leaves such atoms, so boron's coordination here, and the properties that depend on it, needn't be a real glass's."}, "run_times": ["melt and quench on the learned potential PET-MAD-S 1.6 (with VASP's single points, to correct its pressure), 6 runs (100 to 102 atoms): 5,581 to 6,605 s each on 4 vCPUs (AMD EPYC).", "r²SCAN+rVV10 relaxation in VASP, 6 runs (100 to 102 atoms): 200 to 619 s each on 16 vCPUs (AMD EPYC).", "r²SCAN response to a field in VASP, 4 runs (100 to 102 atoms): 495 to 832 s each on 16 vCPUs (AMD EPYC).", "r²SCAN+rVV10 force constants in VASP, 4 runs (100 to 102 atoms): 361 to 624 s each on 16 vCPUs (AMD EPYC).", "r²SCAN+rVV10 elastic constants in VASP, 6 runs (100 to 102 atoms): 476 to 807 s each on 16 vCPUs (AMD EPYC).", "HSE06 levels in VASP, 4 runs (100 to 102 atoms): 80 to 130 s each on 16 vCPUs (AMD EPYC).", "r²SCAN optical spectrum in VASP, 4 runs (100 to 102 atoms): 255 to 586 s each on 16 vCPUs (AMD EPYC)."]}